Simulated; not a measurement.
{"fragment": "SiH3SiH2SiH2", "formula": "Si3H7", "covered_by": "CO*, 4 in the cell, or 3.0 a nm²", "face": "Mo₃Si(110)", "about": "Part of a network of reactions for the thermal atomic layer deposition of Mo3Si on itself. The slab was cut from the crystal at rev-vdW-DF2's lattice (a = 4.891 Å), and is 6.7 Å thick, with its lowest 44% of atoms held and Si outermost. In rev-vdW-DF2 it had the lowest surface energy of 15 endings of 5 low-index faces that aren't polar, each in its smallest cell, at chemical potentials midway between those of the film's equilibria with its two neighbouring solids. In rev-vdW-DF2's tests of this slab with Cl, CO and an adatom, a finer k-mesh than the energies' moved an energy of adsorption by up to 0.008 eV (0.5%), a wider cell (where the site was the same) by 0.005 eV (0.3%), and more held layers by 0.05 eV (3.1%), where the percentages are of those energies' mean size.", "method": "Plane-wave PAW DFT in our DFT code. rev-vdW-DF2 made the structures and vibrations, from starts that learned potentials proposed, and r²SCAN+rVV10, optB88-vdW and RPBE are single points on those structures. optB88-vdW is close kin to rev-vdW-DF2, so their agreement shows little. RPBE has no dispersion, so it binds large fragments too weakly, to the slab and to each other. A star marks what is adsorbed. Energies are electronic, with no zero-point energy unless they say so. PET-MAD ran with D3 dispersion. The slab is Mo48Si24, with its lowest 32 atoms held, in a cell of 1.35 nm² by 25 Å, with a dipole correction. Its k-mesh is 2×2 shifted for structures and 3×3 shifted for energies, which are extrapolated from a Gaussian smearing of 0.2 eV. Each energy had a search for lower electronic states. rev-vdW-DF2's also tested for a magnet, and the other methods have spin only where it found one. In a bond or a structure the slab's atoms are marked (s) and the layer's (l), and z is from the slab's highest atom under the layer alone. Atoms count as bonded within 1.22 times the sum of their covalent radii plus 0.1 Å, and hollows of different stacking aren't told apart. Wavenumbers are with the slab held still, so by the reduced mass the stretch of a bond to one of its atoms is too low, by up to about half where that atom is much the lighter. The layer is held still too, so the stretch of a heavy atom's bond to one of its light atoms can be several times too low. The layer's copies are spectators, and whatever the equation names is added to them. Every structure has that same count, which stay whole on the slab but are arranged anew, and its energy is taken against the layer alone, as its own search arranged it, which needn't be the lowest way. What is added can squeeze the spectators into the rest of a small cell, which can cost more than on a wide face at this coverage. Only a metal atom that is added, bare or in a complex, may bond to spectators, and not if one of its ligands is their like. Any other bond to one counts as another species, and so as another step. Whether such a layer would form, or last at a process's temperature, isn't tested here.", "the_layer_alone_in_rev-vdW-DF2": {"copies_by_their_bonds": {"C to 1 Mo": 4}}, "known_errors": ["Against 9 binding energies of H, O and small molecules on Ru, Rh and Ir, derived from measurements, the mean absolute error was 0.33 eV (29% of the mean size) in rev-vdW-DF2, 0.49 (43%) in r²SCAN+rVV10, 0.33 (29%) in optB88-vdW and 0.29 (25%) in RPBE. In rev-vdW-DF2, all of them were too strong. RPBE's error is mostly that of NH₃ and two alkanes, which it binds too weakly or not at all. In rev-vdW-DF2, 7 differences between them of over 0.2 eV (0.61 on average) were 25% off, and 100% had the right sign. So rev-vdW-DF2 missed our pass mark (0.2 eV and 25%, with differences under 50% off and 85% right in sign). Trends between faces are barely tested. No measured case had a halogen, a precursor or a large ligand, or was on Mo or a compound.", "That check is of clean faces. Among spectators only two values were checked, water's binding among O on Ru and CO's barrier to burning among O on Rh (with 0.44 of a layer, against the measured 0.5), and the mean absolute error was 0.18 eV (20% of the mean size) in rev-vdW-DF2, 0.33 (37%) in r²SCAN+rVV10, 0.18 (21%) in optB88-vdW and 0.27 (30%) in RPBE. These are too few for a pass.", "A lower arrangement may exist. A fragment that is no step's reactant has seldom had such a start.", "Of 161 random states and tops on covered faces, a search twice as long from another seed found one lower by over 0.1 eV for 29 (18%), by 1.12 eV at most, and only a higher one for 25. It found one for 1 of the 2 that had none.", "In 14 random cases with no spin in the narrower cells, VASP's r²SCAN+rVV10 gave the saddles' heights over their two ends within 0.008 eV of this program's on average (1.0% of their mean size), and 0.04 eV at worst."], "search": "The learned potential PET-MAD relaxed 64 starts, and then 32 changes to the lowest. Some were set aside, as it bonded to a spectator (5 starts); it broke up (4 starts). Another learned potential relaxed the lowest again. DFT relaxed 5 of the proposed structures.", "reaction": "3 SiH4(g) → SiH3SiH2SiH2* + 2.5 H2(g)", "its_energy_eV": {"covered": {"rev-vdW-DF2": -1.9, "r²SCAN+rVV10": -2.0, "optB88-vdW": -1.62, "RPBE": -0.7, "range": "1.30 eV, 84% of their mean size (0.38 eV without RPBE)", "signs": "agree"}, "clean": {"rev-vdW-DF2": -1.97, "r²SCAN+rVV10": -2.07, "optB88-vdW": -1.69, "RPBE": -0.87}}, "rise_from_the_clean_face_eV": {"rev-vdW-DF2": 0.07, "r²SCAN+rVV10": 0.07, "optB88-vdW": 0.07, "RPBE": 0.17, "range": "0.10 eV, of values near zero (0.00 eV without RPBE)", "signs": "agree"}, "in_rev-vdW-DF2": {"bonded": "Si to 2 Mo and 1 Si; H to 1 Mo (×2); Si to 2 Mo and 2 Si", "bonded_on_the_clean_face": "Si to 2 Mo and 1 Si; H to 1 Mo (×2); Si to 2 Mo and 2 Si", "bonds_to_the_slab_Å": {"Si1–Si(s)": [2.33], "Si1–Mo(s)": [2.52, 2.61], "H2–Mo(s)": [1.83], "Si4–Mo(s)": [2.65, 2.65], "Si4–Si(s)": [2.73, 2.82], "H6–Mo(s)": [1.81]}, "own_bonds_Å": {"Si1–H2": 1.69, "Si1–H3": 1.5, "Si1–Si4": 2.63, "Si4–H5": 1.51, "Si4–H6": 1.71, "Si4–Si7": 2.41, "Si7–H8": 1.49, "Si7–H9": 1.5, "Si7–H10": 1.5}, "bader_charge_e": -0.36, "bader_charges_e": {"Si1": 0.95, "Si4": 0.92, "Si7": 1.93}, "work_function_eV": {"the_layer_alone": 5.27, "with_it": 5.01}, "wavenumbers_cm-1": "67 87 117 135 166 188 242 272 329 382 459 473 490 531 565 604 629 690 831 902 903 1127 1196 1516 1526 2023 2123 2128 2149 2151", "to_the_nearest_spectators_Å": ["Si1–C(l) 3.56", "Si7–O(l) 4.07", "H6–C(l) 4.58"], "structure_Å": "Si1 0.00 0.00 1.52; H2 0.10 -1.68 1.40; H3 0.33 0.00 2.98; Si4 -2.38 1.11 1.72; H5 -2.39 2.28 2.68; H6 -4.04 1.30 1.38; Si7 -2.74 -0.73 3.23; H8 -2.08 -2.03 2.90; H9 -4.22 -0.94 3.23; H10 -2.29 -0.29 4.58; Mo(s) -0.01 -1.73 -0.43; Mo(s) -0.86 1.31 -0.44; Si(s) 1.69 0.54 0.01; Mo(s) -3.94 1.11 -0.42; Si(s) -2.42 -0.95 -0.07; Si(s) -2.43 3.34 -0.02; C(l) 3.22 -1.53 1.57; O(l) -4.70 -4.26 2.73; C(l) -7.79 3.92 1.60"}, "run_times": ["a search for a fragment's layers with the learned potential PET-MAD (112 atoms): 2,717 s on 16 vCPUs (AMD EPYC).", "anneals by molecular dynamics, and relaxations with a learned potential, and not DFT (80 atoms): 145 s on one shared H100.", "relaxations with a learned potential, and not DFT, 2 runs (80 to 90 atoms): 2 to 3 s each on one shared H100.", "rev-vdW-DF2 relaxation of a slab in our DFT code, 10 runs (80 to 90 atoms): 59 to 475 s each on 16 vCPUs (AMD EPYC, Intel Xeon).", "rev-vdW-DF2 single point on a slab in our DFT code, with a search for lower electronic states, 5 runs (80 to 90 atoms): 67 to 487 s each on 16 vCPUs (AMD EPYC, Intel Xeon).", "a search for a fragment's poses with the learned potential PET-MAD (82 atoms): 605 s on 16 vCPUs (AMD EPYC).", "a search for a fragment's poses among spectators with the learned potential PET-MAD (90 atoms): 349 s on 16 vCPUs (AMD EPYC).", "r²SCAN+rVV10 single point on a slab in our DFT code, with a search for lower electronic states, 2 runs (80 to 90 atoms): 138 to 213 s each on 16 vCPUs (AMD EPYC, Intel Xeon).", "optB88-vdW single point on a slab in our DFT code, with a search for lower electronic states, 2 runs (80 to 90 atoms): 58 to 118 s each on 16 vCPUs (AMD EPYC, Intel Xeon).", "RPBE single point on a slab in our DFT code, with a search for lower electronic states, 2 runs (80 to 90 atoms): 67 to 79 s each on 16 vCPUs (AMD EPYC, Intel Xeon).", "rev-vdW-DF2 force constants of an adsorbate by finite differences in our DFT code, 2 runs (90 atoms): 404 to 925 s each on 16 vCPUs (AMD EPYC, Intel Xeon)."]}